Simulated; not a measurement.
{"formula": "Li(O2)4", "space_group": "R-3m", "property": "phonon spectrum", "method": {"name": "harmonic phonons by finite displacements in r²SCAN+rVV10", "program": "The DFT code for the forces and phonopy 4.13 for the interpolation, with our own scripts for the force constants and sums", "known_error": "In our tests on crystals that r²SCAN makes magnetic metals, the highest optical frequency at Γ, without any longitudinal shift, was typically 4% from the measured one and at worst 19% (12 crystals), but it gave a stable ferromagnet (hcp Co) a large imaginary mode in two programs."}, "notes": ["The force constants are from frozen waves at 6 distinct wavevectors, on a superlattice that is at least 11 Å across. The softest waves were calculated again with more k-points.", "The electrons are smeared by 0.15 eV, which weakens any anomaly that comes from the Fermi surface.", "The sums over the modes are given whether or not the crystal survives to each temperature, and leave out anharmonicity, thermal expansion, the electrons' part and the spins' part.", "The forces are those of its calculated ferrimagnetic order at 0 K.", "The k-points can move a metal's low modes far: in our tests a denser mesh raised one by half in one metal, and made a large imaginary one real in another.", "The spectrum is that of this magnetic state, and weak moments that the real metal lacks could hide an instability.", "An instability that the Fermi surface causes between the calculated wavevectors could be missed, as could a weak one to a uniform strain.", "The Debye temperature is that of a Debye spectrum with the same mean frequency, and can lie far from the usual one, which rests on the sound waves.", "The dispersion's lines are in the reciprocal axes of the conventional cell, and run from Γ up to the wave that doubles the primitive cell. A point with * is interpolated, which is least sure for the lowest branches, and can make a real mode imaginary.", "Wavevectors q are in the reciprocal axes of the conventional cell.", "The remaining notes are on the crystal's structure and ground state.", "r²SCAN+rVV10 can give a metal moments that are too large, or that the real one lacks, and can choose the wrong order."], "caution": "Some of these results are doubtful; see the notes after them.", "values": {"has_imaginary_modes": false, "highest_frequency_cm-1": 1575, "optical_frequencies_at_gamma_cm-1": [78, 94, 94, 136, 140, 140, 157, 158, 158, 191, 191, 193, 236, 236, 285, 285, 304, 332, 332, 402, 1288, 1288, 1473, 1575], "frequencies_at_zone_boundary_cm-1": {"q = (0, 0, 3/2)": [58, 58, 64, 94, 94, 128, 135, 154, 154, 186, 186, 193, 193, 193, 211, 211, 229, 242, 242, 300, 327, 327, 398, 1306, 1306, 1439, 1570], "q = (1/2, 0, 1/2)": [63, 74, 81, 87, 101, 119, 126, 127, 136, 143, 179, 194, 197, 198, 218, 233, 240, 249, 280, 299, 333, 337, 391, 1278, 1370, 1418, 1564], "q = (0, 1/2, 1)": [73, 73, 88, 102, 124, 124, 125, 126, 142, 144, 175, 190, 205, 212, 212, 222, 239, 243, 273, 290, 330, 334, 380, 1303, 1365, 1399, 1564]}, "dispersion_cm-1": {"(ζ, 0, 0)": {"ζ = 0": [0, 0, 0, 78, 94, 94, 136, 140, 140, 157, 158, 158, 191, 191, 193, 236, 236, 285, 285, 304, 332, 332, 402, 1288, 1288, 1473, 1575], "ζ = 3/4*": [63, 74, 75, 100, 106, 116, 126, 140, 144, 148, 178, 194, 194, 198, 212, 234, 236, 244, 262, 299, 329, 332, 393, 1292, 1334, 1431, 1567], "ζ = 3/2": [73, 73, 88, 102, 124, 124, 125, 126, 142, 144, 175, 190, 205, 212, 212, 222, 239, 243, 273, 290, 330, 334, 380, 1303, 1365, 1399, 1564]}, "(ζ, ζ, 0)": {"ζ = 0": [0, 0, 0, 78, 94, 94, 136, 140, 140, 157, 158, 158, 191, 191, 193, 236, 236, 285, 285, 304, 332, 332, 402, 1288, 1288, 1473, 1575], "ζ = 1/3*": [76, 79, 90, 98, 106, 109, 118, 125, 144, 154, 180, 186, 199, 200, 215, 236, 236, 256, 276, 292, 334, 335, 383, 1294, 1377, 1397, 1563], "ζ = 1/2": [73, 73, 88, 102, 124, 124, 125, 126, 142, 144, 175, 190, 205, 212, 212, 222, 239, 243, 273, 290, 330, 334, 380, 1303, 1365, 1399, 1564]}, "(0, 0, ζ)": {"ζ = 0": [0, 0, 0, 78, 94, 94, 136, 140, 140, 157, 158, 158, 191, 191, 193, 236, 236, 285, 285, 304, 332, 332, 402, 1288, 1288, 1473, 1575], "ζ = 3/4": [45, 45, 72, 99, 99, 99, 140, 140, 145, 161, 161, 181, 193, 193, 193, 233, 233, 264, 264, 303, 329, 329, 403, 1297, 1297, 1453, 1572], "ζ = 3/2": [58, 58, 64, 94, 94, 128, 135, 154, 154, 186, 186, 193, 193, 193, 211, 211, 229, 242, 242, 300, 327, 327, 398, 1306, 1306, 1439, 1570]}}, "density_of_states": {"bin_width_cm-1": 100, "percent_of_modes": [15, 34, 24, 11, 0, 0, 0, 0, 0, 0, 0, 0, 3, 5, 3, 4]}, "mean_frequency_cm-1": 371, "mean_frequency_by_element_cm-1": {"Li": 305, "O": 379}, "debye_temperature_of_the_mean_frequency_K": 712, "widest_gap_cm-1": 875, "branch_groups": [{"branches": 20, "range_cm-1": [0, 304], "kinetic_energy_percent": {"O": 95}}, {"branches": 2, "range_cm-1": [327, 338], "kinetic_energy_percent": {"Li": 60, "O": 40}}, {"branches": 1, "range_cm-1": [380, 403], "kinetic_energy_percent": {"Li": 85, "O": 15}}, {"branches": 3, "range_cm-1": [1278, 1473], "kinetic_energy_percent": {"O": 100}}, {"branches": 1, "range_cm-1": [1563, 1575], "kinetic_energy_percent": {"O": 100}}], "zero_point_energy_meV_per_atom": 69.0, "vibrational_free_energy_meV_per_atom": {"50 K": 69, "100 K": 66, "200 K": 51, "298 K": 28, "600 K": -80, "1000 K": -277}, "vibrational_entropy_J_per_K_mol_atoms": {"50 K": 2.4, "100 K": 8.4, "200 K": 19.0, "298 K": 26.5, "600 K": 41.3, "1000 K": 53.1}, "isochoric_heat_capacity_J_per_K_mol_atoms": {"50 K": 5.3, "100 K": 12.2, "200 K": 17.9, "298 K": 19.8, "600 K": 22.4, "1000 K": 23.7}, "isochoric_specific_heat_at_298_K_J_per_g_K": 1.32, "mean_on_site_force_constant_N_per_m": {"Li": 42, "O": 341}, "rms_displacement_along_one_axis_at_298_K_Å": {"Li": 0.156, "O": 0.165}, "rms_displacement_along_one_axis_at_0_K_Å": {"Li": 0.097, "O": 0.081}, "rms_displacement_by_axis_at_298_K_Å": {"Li": {"c": 0.127, "perpendicular to c": 0.169}, "O": {"c": 0.135, "perpendicular to c": 0.178}}}, "structure": {"cell": {"a": 5.662, "c": 11.28}, "sites": [["Li", "3a", 0, 0, 0], ["O", "6c", 0, 0, 0.4467], ["O", "18h", 0.1653, 0.8347, 0.7784]], "relaxed_in": "r²SCAN+rVV10", "starting_structure": "a calculated one from the Materials Project"}, "ground_state": {"method": "r²SCAN+rVV10", "program": "dft", "energy_above_hull_meV_per_atom": 43, "magnetic_order": "ferrimagnetic", "kind_of_order_is_decided_in_this_method": false}, "notes_on_the_results": {"notes": ["The zone's boundary is listed only where a wave doubles the cell. The softest mode there has 100% of its kinetic energy on O, and moves the atoms mostly perpendicular to c. O moves furthest.", "It's calculated as a metal, without LO–TO splitting, so if the real crystal has a gap, the top of each band of modes may be too low.", "The remaining notes are on the crystal's structure and ground state.", "The crystal's relaxation began in space group P1 with 9 atoms in the primitive cell, and ended within 0.03 Å of the higher symmetry of space group R-3m.", "The crystal's strongest bonds, judged by their lengths, formed chains before its relaxation, and now form a three-dimensional network.", "Learned potentials relaxed some other structures of this formula and put them higher, and DFT didn't calculate them, so one may still be lower.", "The magnetic order is undecided, since the lowest states are too close to rank with confidence.", "The crystal's O₂ or O₃ groups have unpaired electrons, which r²SCAN+rVV10 spreads into a band. The superoxides of K, Rb and Cs are really insulators (Kováčik et al., 2012, arXiv:1206.1423), and this crystal may well be one too."]}, "run_times": {"this_property": ["r²SCAN+rVV10 single point, 58 runs (spin-polarised): from 11 s (9 atoms, 1,568 k-points) to 3.2 min (36 atoms, 392 k-points) on 16 vCPUs (AMD EPYC), summing to 92 min.", "phonopy, phonon spectrum and thermal properties from given force constants (9 atoms): 2 s on 4 vCPUs (AMD EPYC).", "phonopy, phonon density of states from given force constants (9 atoms): 1 s on 4 vCPUs (AMD EPYC).", "phonopy, phonon dispersion from given force constants (9 atoms): 1 s on 4 vCPUs (AMD EPYC).", "Together these used 24 vCPU-hours."]}}